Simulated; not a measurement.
{"formula": "CsTl2SbCl6", "space_group": "R3", "property": "electric field gradients and quadrupole couplings", "method": {"name": "r²SCAN+rVV10", "program": "dft", "known_error": "In our tests on 74 crystals, 83 quadrupole couplings of various elements lay typically 10% from the measured ones, and within 25% four times in five, though small ones can be far off."}, "notes": ["The gradients are for atoms at rest. Vzz is the tensor's principal value of largest size. A coupling is the size of eQVzz/h, for the isotope's tabulated quadrupole moment Q (Stone, IAEA, INDC(NDS)-0833, 2021). A site's number counts its element's sites in the structure's order.", "Spin–orbit coupling is left out, which can move the gradients at and beside Tl and Sb. In our tests it moved some heavy elements' by next to nothing, and Bi's in Bi₂Se₃ by over half.", "We haven't compared a gradient at Tl1 and Tl2 with measurement, so the known error doesn't cover it.", "The remaining notes are on the crystal's structure and ground state.", "Without spin–orbit coupling, the gap in r²SCAN+rVV10 of a halide of Tl or Pb is typically about 10% too narrow.", "With spin–orbit coupling a gap in r²SCAN+rVV10 is usually too narrow, so it needn't be nearer the real one than the gap without."], "caution": "The crystal's structure or ground state is in some doubt; see the notes after the results.", "values": {"sites": {"Cs": {"Vzz_1e21_V_per_m2": 7.23, "asymmetry": 0.0, "isotope": "133Cs", "quadrupole_coupling_size_MHz": 0.6, "highest_NQR_line_MHz": 0.128}, "Tl1": {"Vzz_1e21_V_per_m2": 4.81, "asymmetry": 0.0}, "Tl2": {"Vzz_1e21_V_per_m2": 4.48, "asymmetry": 0.0}, "Sb": {"Vzz_1e21_V_per_m2": -5.66, "asymmetry": 0.0, "isotope": "121Sb", "quadrupole_coupling_size_MHz": 74.3, "highest_NQR_line_MHz": 22.3}, "Cl1": {"Vzz_1e21_V_per_m2": 6.78, "asymmetry": 0.31, "Vzz_axis": "towards a neighbouring Sb", "isotope": "35Cl", "quadrupole_coupling_size_MHz": 13.4, "highest_NQR_line_MHz": 6.8}, "Cl2": {"Vzz_1e21_V_per_m2": 12.8, "asymmetry": 0.28, "Vzz_axis": "towards a neighbouring Sb", "isotope": "35Cl", "quadrupole_coupling_size_MHz": 25.3, "highest_NQR_line_MHz": 12.8}}}, "structure": {"cell": {"a": 8.157, "c": 17.595}, "sites": [["Cs", "3a", 0, 0, 0], ["Tl", "3a", 0, 0, 0.2373], ["Tl", "3a", 0, 0, 0.765], ["Sb", "3a", 0, 0, 0.5315], ["Cl", "9b", 0.0491, 0.3384, 0.1287], ["Cl", "9b", 0.0956, 0.6769, 0.2904]], "relaxed_in": "r²SCAN+rVV10", "starting_structure": "a calculated one from the Alexandria database"}, "ground_state": {"method": "r²SCAN+rVV10", "program": "dft", "energy_above_hull_meV_per_atom": 81, "magnetic_order": "none"}, "notes_on_the_results": {"notes": ["By Löwdin's projections, Cl1's p orbital along the axis of Vzz holds 1.74 electrons, and the two across it 1.87 each on average; Cl2's p orbital along the axis of Vzz holds 1.64 electrons, and the two across it 1.88 each on average. These counts move charge from anions to cations, so they compare only between sites with like neighbours, and to about 0.03 electron. In our tests such counts followed large changes of a gradient, but not always those of about 10%.", "The remaining notes are on the crystal's structure and ground state.", "The crystal's relaxation moved far from the starting structure."]}, "run_times": {"this_property": ["r²SCAN+rVV10 single point with electric field gradients (10 atoms, 5×5×5 k-mesh): 31 s on 4 vCPUs (Intel Xeon).", "r²SCAN+rVV10 single point (10 atoms, 5×5×5 k-mesh): 40 s on 4 vCPUs (Intel Xeon).", "Together these used 4.7 vCPU-minutes."]}}